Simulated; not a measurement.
{"formula": "C7H18N2", "space_group": "Cmc2_1", "property": "orbital make-up of the electronic states", "method": {"name": "r²SCAN+rVV10, with Löwdin's projections of the states", "program": "our DFT code", "known_error": "In our tests on 61 crystals, our DFT code and VASP agreed within 0.05 eV on a centre and 1 point on a share nine times in ten, but another choice of orbitals often changes a share by 10 to 60% of itself, and typically moves a centre by 0.1 eV, or by 0.3 for an early metal's d and 0.7 for a metal's p."}, "notes": ["Our DFT code projects the states on free atoms' orbitals, made orthogonal by Löwdin's method, and our own script averages over energy, so counts and shares are approximate.", "A shell's centre is the mean energy of the middle 80% of its filled states, over all its element's atoms, and its marks are the means around their 10% and 90% points. Its count includes its share of the bonds, so a formally empty shell has one too.", "Energies are from the valence-band top, and states are counted down to −12 eV. A shell may have gaps between its marks, so its centre is a mean and needn't be a level. Weight in a distant band can pull a mark far out, and the centre too.", "The shares of the highest filled and the lowest empty state are means over any states that are degenerate with them. Those within 0.3 eV can differ, since a flatter band nearby can outweigh that state.", "The rest of the states lies in shells that aren't named, such as most elements' outer s, or in no orbital, as between the atoms.", "The remaining notes are on the crystal's structure and ground state.", "In a crystal of molecules, the gap in r²SCAN+rVV10 was typically 35 to 45% narrower than by G₀W₀ in our tests."], "caution": "Some of these results are doubtful; see the notes after them.", "structure": {"cell": {"a": 22.661, "b": 6.306, "c": 5.414}, "sites": [["C", "4a", 0, 0.2123, 0], ["C", "8b", 0.056, 0.2938, 0.1229], ["C", "8b", 0.1125, 0.205, 0.012], ["C", "8b", 0.1675, 0.2808, 0.148], ["H", "4a", 0, 0.0384, 0.0046], ["H", "4a", 0, 0.2567, 0.8039], ["H", "8b", 0.0545, 0.2531, 0.3201], ["H", "8b", 0.0569, 0.4676, 0.1144], ["H", "8b", 0.111, 0.0313, 0.0178], ["H", "8b", 0.1158, 0.2491, 0.8163], ["H", "8b", 0.1624, 0.2471, 0.3457], ["H", "8b", 0.171, 0.4537, 0.1325], ["H", "8b", 0.2315, 0.2263, 0.8848], ["H", "8b", 0.2224, 0.0285, 0.0792], ["N", "8b", 0.2234, 0.1895, 0.0661]], "relaxed_in": "r²SCAN+rVV10", "starting_structure": "a measured one from the Crystallography Open Database"}, "values": {"filled_shells": {"C 2p": {"electrons_per_atom": 3.0, "centre_eV": -4.81, "lower_mark_eV": -8.6, "upper_mark_eV": -2.6}, "H 1s": {"electrons_per_atom": 0.7, "centre_eV": -5.25, "lower_mark_eV": -10.1, "upper_mark_eV": -2.6}, "N 2p": {"electrons_per_atom": 4.2, "centre_eV": -4.04, "lower_mark_eV": -8.3, "upper_mark_eV": -0.3}}, "shares_within_0.3_eV_of_the_valence_band_top_percent": {"N 2p": 76, "C 2p": 15, "H 1s": 3, "the rest": 6}, "shares_within_0.3_eV_of_the_conduction_band_bottom_percent": {"H 1s": 47, "C 2p": 18, "N 2p": 1, "the rest": 35}, "shares_of_the_highest_filled_state_percent": {"N 2p": 77, "C 2p": 15, "H 1s": 3, "the rest": 5}, "shares_of_the_lowest_empty_state_percent": {"H 1s": 59, "C 2p": 13, "the rest": 28}}, "ground_state": {"method": "r²SCAN+rVV10", "program": "our DFT code", "energy_above_hull_meV_per_atom": 59, "magnetic_order": "none"}, "notes_on_the_results": {"notes": ["What a shell has below the lowest energy that is counted, as in the 2s bands of N, O and F, is left out, so its count can be short. That limit may run through a band here, so the marks and centres of H 1s may depend on it.", "The remaining notes are on the crystal's structure and ground state.", "Its volume ends 10% smaller and its cell's c ends 7% shorter than in the measured structure from which it began. The calculation leaves out thermal and zero-point expansion."]}, "run_times": {"this_property": ["Our DFT code, r²SCAN+rVV10 single point with density of states (54 atoms, 80 k-points, 810-point k-mesh for the density of states): 88 s on 16 vCPUs (AMD EPYC)."]}}